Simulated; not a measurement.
{"formula": "NaCrZr2F11", "space_group": "C2/m", "property": "magnetic ground state among collinear orders", "method": {"name": "r²SCAN+U (U = 1 eV on Cr)", "program": "dft", "known_error": "On oxides and halides with a U in our tests, it told rightly whether a magnet has a net moment or is an antiferromagnet in 158 of 184, missed measured ordered moments by 0.3 μB on average, and gave an order to 10 of 11 that really have none. Its competing phases and elements may have used any of our builds. Put on one zero, their energies agreed within 0.13 meV per atom in nine of ten, but about one magnetic run in fifty ended in another state."}, "notes": ["The moments are spins alone, and a site's is that within a sphere whose radius is about 0.4 of its atom's shortest bond.", "In our tests on five chlorides and bromides, the gap in r²SCAN with a U was up to 1.5 eV too narrow. We have tested no fluoride, whose gap may be several eV too narrow."], "caution": "Some of these results are doubtful; see the notes after them.", "structure": {"cell": {"a": 9.12, "b": 6.821, "c": 7.86, "beta": 116.66}, "sites": [["Na", "2a", 0, 0, 0], ["Cr", "2c", 0, 0, 0.5], ["Zr", "4i", 0.4929, 0, 0.7653], ["F", "2d", 0, 0.5, 0.5], ["F", "4g", 0, 0.3307, 0], ["F", "4i", 0.2413, 0, 0.6529], ["F", "4i", 0.2679, 0, 0.1078], ["F", "8j", 0.0245, 0.2113, 0.3096]], "relaxed_in": "r²SCAN+U (U = 1 eV on Cr)", "starting_structure": "a calculated one from the Open Quantum Materials Database"}, "values": {"magnetic_order": "antiferromagnetic", "kind_of_order_is_decided_in_this_method": true, "net_moment_μB_per_formula_unit": 0.0, "site_moments_μB": {"Cr": [3.14, -3.14]}, "list_of_orders": [{"order": "the ground state's order (spins opposed in half of the Cr–Cr pairs at 5.69 Å and all at 7.86 Å)", "energy_meV_per_magnetic_atom": -0.9}, {"order": "spins opposed in half of the Cr–Cr pairs at 5.69 Å and none at 7.86 Å", "energy_meV_per_magnetic_atom": -0.9}, {"order": "spins opposed in all of the Cr–Cr pairs at 5.69 Å and all at 7.86 Å", "energy_meV_per_magnetic_atom": -0.3}, {"order": "spins opposed in all of the Cr–Cr pairs at 5.69 Å and none at 7.86 Å", "energy_meV_per_magnetic_atom": -0.3}, {"order": "parallel spins", "energy_meV_per_magnetic_atom": 0}]}, "ground_state": {"method": "r²SCAN+U", "program": "dft", "energy_above_hull_meV_per_atom": 14}, "notes_on_the_results": {"notes": ["By their coarse meshes of k-points, the list's energies can be several meV off.", "The lowest orders that were compared lie within 1 meV per magnetic atom of each other, so in this method the crystal would order only below about 10 K, if at all, unless other pairs of spins couple more strongly.", "The lowest calculated mixture of competing phases rests on the fitted energy of Cr, with which that metal's compounds are usually off by 0.1 eV for each of its atoms, and seldom by over 0.3. Alloys and other metal-rich compounds of Cr are left out in r²SCAN+U, and one of them might lower the mixture.", "Spins are opposed in half of the Cr–Cr pairs at 5.69 Å and in all at 6.82 Å. The spins form alternating (1 1 −1) layers, 4.9 Å apart.", "This is the lowest state found from six collinear starts. The list's distances and energies, per Cr, are from rougher runs with fewer k-points, on the structure relaxed from parallel spins. With the full k-points, and relaxed only where that promised a gain, this state lies 0.9 meV per Cr below parallel spins. Relaxing this order promised next to no gain, so its structure is the one to which the parallel start relaxed. The list leaves out further states, from 0.0 up.", "The electrons with a U may settle in several states, and this is the lowest that a search found in this cell."]}}